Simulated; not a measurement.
{"formula": "YZrP", "space_group": "I4/mmm", "property": "orbital make-up of the electronic states", "method": {"name": "r²SCAN, with Löwdin's projections of the states", "program": "our DFT code", "known_error": "In our tests on 61 crystals, our DFT code and VASP agreed within 0.05 eV on a centre and 1 point on a share nine times in ten, but another choice of orbitals often changes a share by 10 to 60% of itself, and typically moves a centre by 0.1 eV, or by 0.3 for an early metal's d and 0.7 for a metal's p."}, "notes": ["Our DFT code projects the states on free atoms' orbitals, made orthogonal by Löwdin's method, and our own script averages over energy, so counts and shares are approximate.", "A shell's centre is the mean energy of the middle 80% of its filled states, over all its element's atoms, and its marks are the means around their 10% and 90% points. Its count includes its share of the bonds, so a formally empty shell has one too.", "Energies are from the Fermi level, and states are counted down to −17 eV. A shell may have gaps between its marks, so its centre is a mean and needn't be a level. Weight in a distant band can pull a mark far out, and the centre too.", "Densities of states are of both spins, and are converged to about 5%, except beside narrow peaks and in dips. Those at the Fermi level are averaged over about 0.1 eV, so beside a steep edge they take in its tail.", "The rest of the states lies in shells that aren't named, such as most elements' outer s, or in no orbital, as between the atoms. Most metals' empty p shells aren't projected on, so their neighbours' counts and shares take in part of that weight.", "The d shell of Y is wide enough to take in part of the neighbours' states, so its weight in the filled states and at the Fermi level can be too high."], "caution": "The crystal's structure or ground state is in some doubt; see the notes after the results.", "structure": {"cell": {"a": 4.011, "c": 15.608}, "sites": [["Y", "4e", 0, 0, 0.1787], ["Zr", "4c", 0, 0.5, 0], ["P", "4e", 0, 0, 0.3707]], "relaxed_in": "r²SCAN", "starting_structure": "a calculated one from the Alexandria database"}, "values": {"filled_shells": {"Y 4d": {"electrons_per_atom": 2.2, "centre_eV": -2.23, "lower_mark_eV": null, "upper_mark_eV": -0.3}, "Zr 4d": {"electrons_per_atom": 3.2, "centre_eV": -1.84, "lower_mark_eV": -5.2, "upper_mark_eV": -0.4}, "P 3p": {"electrons_per_atom": 3.8, "centre_eV": -3.69, "lower_mark_eV": -4.9, "upper_mark_eV": -2.5}}, "states_at_the_fermi_level_per_eV_per_atom": 0.68, "mean_states_per_eV_per_atom_in_ranges_from_the_fermi_level": {"−1.5 to 0 eV": 0.71, "−0.3 to 0 eV": 0.57, "0 to 0.3 eV": 0.81, "0 to 1.5 eV": 0.52}, "shares_at_the_fermi_level_percent": {"Y 4d": 46, "Zr 4d": 40, "P 3p": 4, "the rest": 10}, "states_at_the_fermi_level_per_eV_per_atom_of_its_element": {"Y 4d": 0.94, "Zr 4d": 0.81, "P 3p": 0.075}}, "ground_state": {"method": "r²SCAN", "program": "our DFT code", "energy_above_hull_meV_per_atom": 73, "magnetic_order": "ferromagnetic", "kind_of_order_is_decided_in_this_method": false}, "notes_on_the_results": {"notes": ["Part of Y 4d lies far down, among the s bands, which pull its lower mark down to −7.2 eV, so that isn't given as a value.", "Within 1.5 eV of the Fermi level the density of states, per eV and atom and averaged over about 0.1 eV, is highest (0.98) at −0.60 eV. It stays above half of that from −1.33 to +0.47 eV. Within 1.5 eV of the Fermi level it is lowest (0.36) at +1.05 eV.", "The remaining notes are on the crystal's structure and ground state.", "The magnetic order is undecided, since the lowest states are too close to rank with confidence. DFT often gives a metal weak moments that the real one lacks, so this one's may not be real."]}, "run_times": {"this_property": ["Our DFT code, r²SCAN single point with density of states (6 atoms, 9×9×9 k-mesh, 17×17×17 k-mesh for the density of states, spin-polarised): 33 s on 16 vCPUs (AMD EPYC)."]}}